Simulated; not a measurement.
{"formula": "BiOF", "space_group": "Pbcm", "property": "refractive index and optical absorption", "method": {"name": "r²SCAN with spin–orbit coupling, by independent particles, with the shift that would give HSE06's gap without the coupling, and without excitons, local fields or phonons", "program": "dft", "known_error": "In our tests it missed 15 measured gaps of compounds of Tl, Pb or Bi by 0.4 eV on average, mostly too low, and eight refractive indices were 4% too high."}, "notes": ["Each transition is smeared by 0.1 eV, which limits how well an onset is placed.", "The remaining notes are on the crystal's structure and ground state.", "With spin–orbit coupling a gap in r²SCAN is usually too narrow, so it needn't be nearer the real one than the gap without."], "structure": {"cell": {"a": 6.221, "b": 5.353, "c": 5.312}, "sites": [["Bi", "4d", 0.2064, 0.0156, 0.25], ["O", "4c", 0.9963, 0.25, 0], ["F", "4d", 0.3505, 0.4519, 0.25]], "relaxed_in": "r²SCAN", "starting_structure": "a calculated one from the Alexandria database"}, "values": {"refractive_index_at_long_wavelengths": 2.16, "electronic_permittivity": 4.67, "refractive_index_at_589_nm": 2.23, "refractive_index_at_589_nm_by_polarisation": {"along a": 2.14, "along b": 2.28, "along c": 2.26}, "birefringence_at_long_wavelengths": 0.119, "birefringence_at_589_nm": 0.133, "abbe_number": 24, "onset_of_direct_absorption_at_1_per_μm_eV": 4.47, "onset_above_band_gap_eV": 0.52, "onset_of_direct_absorption_at_10_per_μm_eV": 5.08, "direct_absorption_at_589_nm_per_μm": 0, "efficiency_of_an_ideal_solar_cell_0.5_μm_thick_by_direct_absorption_percent": 0.0}, "measured": ["Measured on BiOF (zavaritskite, P4/nmm): refractive index 2.213 (at 589 nm).", "Measured on BiOF (zavaritskite, P4/nmm): refractive index 2.213 (at 589 nm, in the basal plane)."], "ground_state": {"method": "r²SCAN", "program": "dft", "energy_above_hull_meV_per_atom": 0, "magnetic_order": "none"}, "notes_on_the_results": {"notes": ["Every transition is moved up by 0.74 eV, which without the coupling would make the least direct gap 4.41 eV, as in HSE06. The coupling narrows r²SCAN's least direct gap by 0.46 eV, to 3.21 eV, which the shift makes 3.95 eV. It narrows r²SCAN's band gap by 0.46 eV, and the same change turns the 4.41 eV in HSE06 into 3.95 eV.", "Direct absorption that is under 1 per μm, but can still matter in a thick piece, begins at the least direct gap of 3.95 eV.", "Some polarisation reaches 1 per μm at 4.18 eV, and at 4.86 eV all of them do, a spread of 0.68 eV. By axis, it is first reached at 4.18 eV along a, 4.85 eV along b and 4.86 eV along c.", "Up to 11 eV, the mean ε₂, smoothed by 0.1 eV, has peaks of 11 at 5.6 eV, 6.4 at 7.7 eV and 7.9 at 9.0 eV.", "Without the coupling, by the same functional and shift, absorption would reach 1 per μm at 5.00 eV, which is 0.59 eV above its band gap of 4.41 eV; the spread between polarisations would be 0.91 eV; the index at 589 nm would be 2.17; the Abbe number would be 29.1; a film's efficiency would be 0.0%.", "The remaining notes are on the crystal's structure and ground state.", "The crystal's relaxation began in space group P2_1/c with 12 atoms in the primitive cell, and ended within 0.03 Å of the higher symmetry of space group Pbcm.", "Without spin–orbit coupling, a wide gap in r²SCAN of an oxide of Bi is typically within about 10% of the measured edge of absorption."]}, "run_times": {"this_property": ["r²SCAN single point, 2 runs (12 atoms): 7 s (54 k-points) and 19 s (200 k-points) on 4 vCPUs (Intel Xeon).", "HSE06 single point with band energies (12 atoms, 36 k-points, bands at 5 k-points): 19 s on 16 vCPUs (Intel Xeon).", "r²SCAN+SOC single point with band energies (12 atoms, 54 k-points, with a search for the band edges over many further k-points): 14 s on 16 vCPUs (Intel Xeon).", "r²SCAN+SOC single point with independent-particle optics (12 atoms, 90 k-points, 2,430-point k-mesh for the optics, 188 bands): 16 min on 16 vCPUs (Intel Xeon).", "r²SCAN single point with independent-particle optics (12 atoms, 90 k-points, 2,430-point k-mesh for the optics, 94 bands): 41 s on 16 vCPUs (AMD EPYC).", "r²SCAN single point with independent-particle optics (12 atoms, 96 k-points, 48-point k-mesh for the optics, 94 bands, k·p interpolation between the k-points): 55 s on 4 vCPUs (Intel Xeon).", "Together these used 4.8 vCPU-hours."]}}